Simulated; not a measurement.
{"formula": "Rb2MnZr3S8", "space_group": "R3m", "property": "effective masses", "method": {"name": "r²SCAN+rVV10 without spin–orbit coupling or phonons, as the bare bands' conductivity masses, averaged over each edge's carriers at 300 K", "program": "The DFT code and BoltzTraP2 26.3.1", "known_error": "We have no test on magnets, whose masses depend strongly on the functional."}, "notes": ["A carrier's mass is the harmonic mean over directions.", "The distance to the next band is the least at one k-point, among the states within 0.1 eV of the edge.", "The masses are averaged over magnetic domains.", "The moments are held in their order, which a real crystal may have lost at 300 K. Another order, even of nearly the same energy, can halve or double a heavy mass.", "Values are capped at 50 mₑ. A heavier mass is only rough, and the interpolation's noise can make it far too light.", "The remaining notes are on the crystal's structure and ground state.", "Without a U, the gap in r²SCAN+rVV10 of a compound with moments on an open d shell can be several times too narrow.", "r²SCAN+rVV10 can choose the wrong magnetic order, or give one to a crystal that really has none."], "caution": "Some of these results are doubtful; see the notes after them.", "structure": {"cell": {"a": 7.426, "c": 24.452}, "sites": [["Rb", "3a", 0, 0, 0], ["Rb", "3a", 0, 0, 0.3473], ["Mn", "3a", 0, 0, 0.504], ["Zr", "9b", 0.1645, 0.8355, 0.8325], ["S", "3a", 0, 0, 0.2224], ["S", "3a", 0, 0, 0.7719], ["S", "9b", 0.165, 0.835, 0.1084], ["S", "9b", 0.1696, 0.8304, 0.5585]], "relaxed_in": "r²SCAN+rVV10", "starting_structure": "a calculated one from the Alexandria database"}, "values": {"electron_mass_mₑ": 1.0, "electron_masses_by_direction_mₑ": {"in the ab plane": 0.7, "along c": 28}, "electron_density_of_states_mass_mₑ": 2.4, "effective_density_of_conduction_states_at_300_K_per_cm3": 9.3e+19, "distance_to_the_next_conduction_band_of_its_spin_eV": 0.01, "hole_mass_mₑ": 2.4, "hole_masses_by_direction_mₑ": {"in the ab plane": 1.6, "along c": "over 50"}, "hole_density_of_states_mass_mₑ": 4.9, "effective_density_of_valence_states_at_300_K_per_cm3": 2.8e+20, "distance_to_the_next_valence_band_of_its_spin_eV": 0.18}, "ground_state": {"method": "r²SCAN+rVV10", "program": "dft", "energy_above_hull_meV_per_atom": 14, "magnetic_order": "antiferromagnetic"}, "notes_on_the_results": {"notes": ["Holes: 1.61 mₑ in the ab plane and 77 along c, with a harmonic mean of 2.39. Their density-of-states mass, with all bands and valleys, is 4.95 mₑ. At the edge's own wavevector, the next band of its spin lies 0.40 eV lower. Among the states within 0.1 eV of the edge, that vertical distance falls to about 0.18 eV.", "The gap of these bands, 0.79 eV, is well under HSE06's, 1.60, so their edges may be other states than the real ones, or have other shapes.", "The magnetic cell is twice as large as the crystal's primitive cell. That folds the bands, so the next band can be the same one, brought from another wavevector."]}, "run_times": {"this_property": ["r²SCAN+rVV10 single point with band energies, 6 runs (28 atoms, 64 k-points, spin-polarised): from 92 s (bands at 23 k-points) to 8.2 min (bands at 320 k-points) on 16 vCPUs (Intel Xeon), summing to 37 min.", "BoltzTraP2, band interpolation and Boltzmann transport (28 atoms, 12 bands, 606 irreducible k-points): 14 s on 4 vCPUs (Intel Xeon).", "Together these used 9.9 vCPU-hours."]}}